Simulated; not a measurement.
{"formula": "La3BeTiS7", "space_group": "P6_3", "property": "vacancy", "of": {"defect": "S vacancy", "charge": 0}, "method": {"name": "r²SCAN supercell, relaxed in a fixed cell", "program": "dft", "known_error": "In 25 pure metals the vacancy's energy was 0.3 eV from the measured one on average and up to 1.1 eV off, and five vacancies other than O's in compounds with a gap were 0.2 to 1.1 eV too low; no alloy or metallic compound was checked, and of magnetic compounds only two oxides, whose O vacancies were 0.3 and 0.9 eV too high."}, "notes": ["Only the neutral defect was calculated, though in a crystal with a gap a charged one may cost less.", "An element's sites are numbered in the order in which the structure lists them.", "The remaining notes are on the crystal's structure and ground state.", "r²SCAN can choose the wrong magnetic order, or give one to a crystal that really has none."], "caution": "Some of these results are doubtful; see the notes after them.", "structure": {"cell": {"a": 10.312, "c": 5.852}, "sites": [["La", "6c", 0.1368, 0.3916, 0], ["Be", "2b", "1/3", "2/3", 0.4119], ["Ti", "2a", 0, 0, 0.2741], ["S", "2b", "1/3", "2/3", 0.7673], ["S", "6c", 0.0771, 0.2232, 0.527], ["S", "6c", 0.115, 0.597, 0.2834]], "relaxed_in": "r²SCAN", "starting_structure": "a calculated one from the Materials Project"}, "values": {"formation_energy_with_its_atom_put_in_its_element_eV": null, "element_as": null, "change_of_net_moment_muB": null}, "ground_state": {"method": "r²SCAN", "program": "dft", "energy_above_hull_meV_per_atom": 33, "magnetic_order": "antiferromagnetic", "kind_of_order_is_decided_in_this_method": false}, "notes_on_the_results": {"notes": ["Those differ slightly, which adds to the error of any difference between the runs, and can by itself fail a check.", "Its energy isn't settled. It changes the moments of atoms over 5.3 Å away by up to 0.4 μB, so the supercell has left the crystal's magnetic state. In a supercell of 96 atoms that repeats every 11.7 Å, the calculation gave 2.65 eV for the vacancy on S3, against orthorhombic S₈ (space group Fddd). The cell's net moment changed by 1.04 μB. A lone vacancy's energy in this crystal may be very different, so nothing here counts as a value. A learned potential (PET-OMat) gave DFT its first guess.", "The remaining notes are on the crystal's structure and ground state.", "The magnetic order is undecided, since the states that were compared may fill their orbitals differently.", "In its magnetic order, a distortion shifts atoms by up to 0.01 Å, which is averaged out in the structure that is given.", "Calculated moments can open a gap as narrow as this crystal's in one that is really a metal, as r²SCAN's do in TaSe₂, though a real gap may also be wider."]}, "run_times": {"this_property": ["The learned potential PET-OMat, relaxations of a supercell with a vacancy (95 atoms, 7 defect positions): 55 s on 16 vCPUs (AMD EPYC).", "r²SCAN relaxation in a fixed cell, 8 runs (9 k-points, spin-polarised): from 8.5 min (95 atoms, 9 steps) to 22 min (95 atoms, 15 steps) on 16 vCPUs (AMD EPYC), summing to 2.0 h.", "r²SCAN single point, 21 runs (spin-polarised): from 42 s (48 atoms, 18 k-points) to 12 min (96 atoms, 24 k-points) on 16 vCPUs (AMD EPYC), summing to 2.0 h.", "r²SCAN relaxation in a fixed cell, with its SCF unconverged (95 atoms, 9 k-points, spin-polarised): 28 min on 16 vCPUs (AMD EPYC).", "r²SCAN relaxation in a fixed cell (95 atoms, 9 k-points, spin-polarised, 7 steps): 2.3 h on 32 vCPUs (AMD EPYC).", "Together these used 147 vCPU-hours.", "Its runs, timed or not, include those on the perfect crystal, but not any shared ones behind its element's energy."]}}